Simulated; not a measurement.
{"formula": "Rb4PbU3S12", "space_group": "Im-3m", "property": "band gap", "method": {"name": "HSE06, without phonons or spin–orbit coupling, but for the values that name the coupling", "program": "dft", "known_error": "In our three tests on gaps that end in an empty f level, HSE06 without spin–orbit coupling lay 0 to 1.1 eV above the measured optical gap."}, "notes": ["Whether the gap is direct is left open, since the calculated cell is nearly 4 copies of a smaller one, whose bands it folds together.", "The change that spin–orbit coupling makes to the gap is from HSE06 made self-consistent with it.", "The remaining notes are on the crystal's structure and ground state.", "The ground state's two gaps alone don't show whether spin–orbit coupling has inverted the bands."], "caution": "Some of these results are doubtful; see the notes after them.", "values": {"band_gap_eV": 1.28, "gap_type": null, "least_direct_gap_eV": null, "band_gap_with_spin_orbit_eV": 0.83}, "structure": {"cell": {"a": 10.413}, "sites": [["Rb", "8c", 0.25, 0.25, 0.25], ["Pb", "2a", 0, 0, 0], ["U", "6b", 0, 0.5, 0.5], ["S", "12d", 0.25, 0, 0.5], ["S", "12e", 0.2671, 0, 0]], "relaxed_in": "r²SCAN+rVV10", "starting_structure": "a calculated one from the Alexandria database"}, "ground_state": {"method": "r²SCAN+rVV10", "program": "dft", "energy_above_hull_meV_per_atom": 68, "band_gap_eV": 0.68, "band_gap_with_spin_orbit_eV": 0.36, "magnetic_order": "none"}, "notes_on_the_results": {"notes": ["In so narrow a gap the coupling may have inverted the bands, which this calculation doesn't check."]}, "run_times": {"this_property": ["HSE06 single point with band energies, 2 runs (20 atoms): 95 s (2×2×2 k-mesh, bands at 3 k-points) and 2.7 min (3×3×3 k-mesh, bands at 5 k-points) on 16 vCPUs (Intel Xeon).", "HSE06+SOC single point with band energies (20 atoms, 3×3×3 k-mesh, bands at 1 k-point): 10 min on 16 vCPUs (Intel Xeon).", "Together these used 3.9 vCPU-hours."]}}